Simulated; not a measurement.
{"formula": "Sr2NiCuN", "space_group": "P4/mmm", "property": "plasma frequency and Fermi velocity", "method": {"name": "r²SCAN", "program": "The DFT code and BoltzTraP2 26.3.1", "known_error": "In our tests on 28 metals, its plasma frequencies missed the measured ones by 13% in the median and were mostly too high, most of all in the magnets Fe and FeSn, at 1.7 and 2.6 times the measured."}, "notes": ["BoltzTraP2 interpolated the bands from 1215 irreducible k-points. The sums over the Fermi surface are at 300 K, without spin–orbit coupling. The plasma frequency is Drude's, unscreened. All electrons are taken to have one mean free path λ, which isn't calculated. Correlations that make electrons heavier are left out.", "These are the figures of the magnetic order that is given, and can change much with that order."], "caution": "The crystal's structure or ground state is in some doubt; see the notes after the results.", "values": {"plasma_frequency_eV": 3.59, "rms_fermi_velocity_1e5_m_per_s": 4.59, "resistivity_times_mean_free_path_1e-16_ohm_m2": 19.0, "lowest_plasma_frequency_eV": 2.76, "highest_plasma_frequency_eV": 4.84, "resistivity_times_mean_free_path_along_best_axis_1e-16_ohm_m2": 10.8, "resistivity_times_mean_free_path_along_worst_axis_1e-16_ohm_m2": 30.5, "spin_polarisation_of_current_percent": -25}, "structure": {"cell": {"a": 5.332, "c": 3.577}, "sites": [["Sr", "2e", 0, 0.5, 0.5], ["Ni", "1a", 0, 0, 0], ["Cu", "1c", 0.5, 0.5, 0], ["N", "1b", 0, 0, 0.5]], "relaxed_in": "r²SCAN", "starting_structure": "a calculated one from the Alexandria database"}, "ground_state": {"method": "r²SCAN", "program": "dft", "energy_above_hull_meV_per_atom": 83, "magnetic_order": "ferromagnetic", "kind_of_order_is_decided_in_this_method": false}, "notes_on_the_results": {"notes": ["The plasma frequency is 2.76 eV in the ab plane and 4.84 along c, with a root mean square of 3.59.", "The resistivity times λ is 30.5 × 10⁻¹⁶ Ω m² in the ab plane and 10.8 along c, with a harmonic mean of 19.0.", "The mean plasma frequency is 2.19 eV for the majority spin and 2.84 eV for the minority spin, which add in squares. In these sums the two spins have 0.25 and 0.23 states per eV and atom, with root-mean-square velocities of 3.87 and 5.27 × 10⁵ m/s. With one relaxation time, the current's spin polarisation is 25%, in favour of the minority spin.", "The remaining notes are on the crystal's structure and ground state.", "The magnetic order is undecided, since the lowest states are too close to rank with confidence. DFT often gives a metal weak moments that the real one lacks, so this one's may not be real."]}, "run_times": {"this_property": ["r²SCAN single point with band energies (5 atoms, 896 k-points, bands at 80 k-points, spin-polarised): 19 s on 4 vCPUs (Intel Xeon).", "r²SCAN single point with band energies, 7 runs (5 atoms, 896 k-points, spin-polarised): from 9 s (bands at 320 k-points) to 15 s (bands at 608 k-points) on 16 vCPUs (AMD EPYC), summing to 88 s.", "BoltzTraP2, band interpolation and Boltzmann transport, 4 runs (5 atoms, 9 bands): from 7 s (195 irreducible k-points) to 17 s (1,215 irreducible k-points) on 4 vCPUs (AMD EPYC), summing to 42 s.", "Together these used 28 vCPU-minutes."]}}